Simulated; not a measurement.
{"series": "Responses to fields and strains: Wurtzites with 8 Y on cation sites, in a cell of 48 formula units, stress-free", "what_changes": "the host", "about": "These values are gathered from the members' own records, and the series may have further members that aren't given here. A pair of members is compared in the methods that have both. The methods disagree on it if two put it in opposite orders, each by more than any stated margin, and it's otherwise too close to tell if one is within that margin. Signs are counted likewise. A percentage is null where the mean size is within the margin. Agreement between methods doesn't show that they're right.", "quantities": [{"quantity": "the wurtzite phase's static permittivity along c", "methods_and_checks": [{"for": ["AlN", "Al0.75Sc0.25N", "Al0.67Sc0.33N", "Al0.83Sc0.17N"], "about": "DFT, for one domain at 0 K, from structures that the learned potential PET-MAD proposed. Each functional has its own relaxations. Against measurements, the static permittivity of stress-free cells in r²SCAN+rVV10 had errors of −35 to +15% (9 values) in AlN and its alloys."}, {"for": ["GaN", "Ga0.75Sc0.25N"], "about": "DFT, for one domain at 0 K, from structures that the learned potential PET-MAD proposed. Each functional has its own relaxations. Against measurements, the static permittivity of stress-free cells in r²SCAN+rVV10 had errors of +0 to +1% (2 values) in GaN."}], "members": [{"member": "AlN", "r²SCAN+rVV10": 11.35, "r²SCAN": 11.4, "PBEsol": 12.12, "LDA": 11.83, "HSE06": 11.34}, {"member": "GaN", "r²SCAN+rVV10": 12.55, "r²SCAN": 12.65, "PBEsol": 13.28, "LDA": 12.81, "HSE06": 12.24}, {"member": "Al0.75Sc0.25N", "r²SCAN+rVV10": 14.37, "r²SCAN": 14.39, "PBEsol": 15.45, "LDA": 15.21, "HSE06": 14.25}, {"member": "Al0.67Sc0.33N", "r²SCAN+rVV10": 15.77, "r²SCAN": 15.66, "PBEsol": 17.21, "LDA": 17.14, "HSE06": 15.62}, {"member": "Al0.83Sc0.17N", "r²SCAN+rVV10": 12.98, "r²SCAN": 13.01, "PBEsol": 13.9, "LDA": 13.63, "HSE06": 12.87}, {"member": "Ga0.75Sc0.25N", "r²SCAN+rVV10": 15.5, "r²SCAN": 15.51, "PBEsol": 16.47, "LDA": 16.11, "HSE06": 14.97}], "agreement": {"margin": 0.05, "all methods": {"on_each_member's_sign": {"agree": 6, "disagree": 0}, "on_each_pair's_order": {"agree": 15, "disagree": 0}}, "r²SCAN against r²SCAN+rVV10": {"on_each_member's_sign": {"agree": 6, "disagree": 0}, "on_each_pair's_order": {"agree": 15, "disagree": 0}, "mean_difference": 0.0167, "mean_absolute_difference_as_percent_of_the_mean_size": 0.4, "mean_absolute_difference_in_changes_between_members_as_percent_of_their_mean_size": 3.6}, "PBEsol against r²SCAN+rVV10": {"on_each_member's_sign": {"agree": 6, "disagree": 0}, "on_each_pair's_order": {"agree": 15, "disagree": 0}, "mean_difference": 0.985, "mean_absolute_difference_as_percent_of_the_mean_size": 7.2, "mean_absolute_difference_in_changes_between_members_as_percent_of_their_mean_size": 14.0}, "LDA against r²SCAN+rVV10": {"on_each_member's_sign": {"agree": 6, "disagree": 0}, "on_each_pair's_order": {"agree": 15, "disagree": 0}, "mean_difference": 0.702, "mean_absolute_difference_as_percent_of_the_mean_size": 5.1, "mean_absolute_difference_in_changes_between_members_as_percent_of_their_mean_size": 20.6}, "HSE06 against r²SCAN+rVV10": {"on_each_member's_sign": {"agree": 6, "disagree": 0}, "on_each_pair's_order": {"agree": 15, "disagree": 0}, "mean_difference": -0.205, "mean_absolute_difference_as_percent_of_the_mean_size": 1.5, "mean_absolute_difference_in_changes_between_members_as_percent_of_their_mean_size": 10.0}}}, {"quantity": "the wurtzite phase's e33, in C/m²", "methods_and_checks": [{"for": ["AlN", "Al0.75Sc0.25N", "Al0.67Sc0.33N", "Al0.83Sc0.17N"], "about": "DFT, for one domain at 0 K, from structures that the learned potential PET-MAD proposed. Each functional has its own relaxations. Against measurements, the constants e of stress-free cells in r²SCAN+rVV10 had errors of −13 to +24% (14 values) in AlN and its alloys."}, {"for": ["GaN", "Ga0.75Sc0.25N"], "about": "DFT, for one domain at 0 K, from structures that the learned potential PET-MAD proposed. Each functional has its own relaxations. This quantity wasn't checked against measurements in GaN."}], "members": [{"member": "AlN", "r²SCAN+rVV10": 1.79, "r²SCAN": 1.74, "PBEsol": 1.91, "LDA": 1.98, "HSE06": 1.83}, {"member": "GaN", "r²SCAN+rVV10": 1.36, "r²SCAN": 1.29, "PBEsol": 1.35, "LDA": 1.43, "HSE06": 1.34}, {"member": "Al0.75Sc0.25N", "r²SCAN+rVV10": 2.54, "r²SCAN": 2.45, "PBEsol": 2.73, "LDA": 2.86, "HSE06": 2.56}, {"member": "Al0.67Sc0.33N", "r²SCAN+rVV10": 2.94, "r²SCAN": 2.81, "PBEsol": 3.2, "LDA": 3.37, "HSE06": 2.96}, {"member": "Al0.83Sc0.17N", "r²SCAN+rVV10": 2.25, "r²SCAN": 2.17, "PBEsol": 2.39, "LDA": 2.49, "HSE06": 2.27}, {"member": "Ga0.75Sc0.25N", "r²SCAN+rVV10": 2.3, "r²SCAN": 2.19, "PBEsol": 2.34, "LDA": 2.46, "HSE06": 2.23}], "agreement": {"margin": 0.015, "all methods": {"on_each_member's_sign": {"agree": 6, "disagree": 0}, "on_each_pair's_order": {"agree": 14, "disagree": 1}}, "r²SCAN against r²SCAN+rVV10": {"on_each_member's_sign": {"agree": 6, "disagree": 0}, "on_each_pair's_order": {"agree": 15, "disagree": 0}, "mean_difference": -0.0883, "mean_absolute_difference_as_percent_of_the_mean_size": 4.0, "mean_absolute_difference_in_changes_between_members_as_percent_of_their_mean_size": 5.2}, "PBEsol against r²SCAN+rVV10": {"on_each_member's_sign": {"agree": 6, "disagree": 0}, "on_each_pair's_order": {"agree": 14, "disagree": 1}, "mean_difference": 0.123, "mean_absolute_difference_as_percent_of_the_mean_size": 5.8, "mean_absolute_difference_in_changes_between_members_as_percent_of_their_mean_size": 17.8}, "LDA against r²SCAN+rVV10": {"on_each_member's_sign": {"agree": 6, "disagree": 0}, "on_each_pair's_order": {"agree": 14, "disagree": 1}, "mean_difference": 0.235, "mean_absolute_difference_as_percent_of_the_mean_size": 10.7, "mean_absolute_difference_in_changes_between_members_as_percent_of_their_mean_size": 22.8}, "HSE06 against r²SCAN+rVV10": {"on_each_member's_sign": {"agree": 6, "disagree": 0}, "on_each_pair's_order": {"agree": 14, "disagree": 1}, "mean_difference": 0.00167, "mean_absolute_difference_as_percent_of_the_mean_size": 1.4, "mean_absolute_difference_in_changes_between_members_as_percent_of_their_mean_size": 6.6}}}, {"quantity": "the wurtzite phase's d33 with its plane clamped, in pm/V", "methods_and_checks": [{"for": ["AlN", "Al0.75Sc0.25N", "Al0.67Sc0.33N", "Al0.83Sc0.17N"], "about": "DFT, for one domain at 0 K, from structures that the learned potential PET-MAD proposed. Each functional has its own relaxations. Against measurements, the constants d of stress-free cells in r²SCAN+rVV10 had errors of −22 to +28% (9 values) in AlN and its alloys."}, {"for": ["GaN", "Ga0.75Sc0.25N"], "about": "DFT, for one domain at 0 K, from structures that the learned potential PET-MAD proposed. Each functional has its own relaxations. This quantity wasn't checked against measurements in GaN."}], "members": [{"member": "AlN", "r²SCAN+rVV10": 6.15, "r²SCAN": 5.98, "PBEsol": 7.18, "LDA": 7.12, "HSE06": 6.38}, {"member": "GaN", "r²SCAN+rVV10": 4.8, "r²SCAN": 4.6, "PBEsol": 5.05, "LDA": 5.02, "HSE06": 4.73}, {"member": "Al0.75Sc0.25N", "r²SCAN+rVV10": 13.05, "r²SCAN": 12.54, "PBEsol": 15.87, "LDA": 16.06, "HSE06": 13.4}, {"member": "Al0.67Sc0.33N", "r²SCAN+rVV10": 17.5, "r²SCAN": 16.52, "PBEsol": 21.82, "LDA": 22.32, "HSE06": 17.94}, {"member": "Al0.83Sc0.17N", "r²SCAN+rVV10": 10.03, "r²SCAN": 9.64, "PBEsol": 11.86, "LDA": 11.94, "HSE06": 10.27}, {"member": "Ga0.75Sc0.25N", "r²SCAN+rVV10": 12.22, "r²SCAN": 11.65, "PBEsol": 13.39, "LDA": 13.39, "HSE06": 11.84}], "agreement": {"margin": 0.05, "all methods": {"on_each_member's_sign": {"agree": 6, "disagree": 0}, "on_each_pair's_order": {"agree": 15, "disagree": 0}}, "r²SCAN against r²SCAN+rVV10": {"on_each_member's_sign": {"agree": 6, "disagree": 0}, "on_each_pair's_order": {"agree": 15, "disagree": 0}, "mean_difference": -0.47, "mean_absolute_difference_as_percent_of_the_mean_size": 4.4, "mean_absolute_difference_in_changes_between_members_as_percent_of_their_mean_size": 6.1}, "PBEsol against r²SCAN+rVV10": {"on_each_member's_sign": {"agree": 6, "disagree": 0}, "on_each_pair's_order": {"agree": 15, "disagree": 0}, "mean_difference": 1.9, "mean_absolute_difference_as_percent_of_the_mean_size": 17.9, "mean_absolute_difference_in_changes_between_members_as_percent_of_their_mean_size": 30.5}, "LDA against r²SCAN+rVV10": {"on_each_member's_sign": {"agree": 6, "disagree": 0}, "on_each_pair's_order": {"agree": 15, "disagree": 0}, "mean_difference": 2.02, "mean_absolute_difference_as_percent_of_the_mean_size": 19.0, "mean_absolute_difference_in_changes_between_members_as_percent_of_their_mean_size": 34.6}, "HSE06 against r²SCAN+rVV10": {"on_each_member's_sign": {"agree": 6, "disagree": 0}, "on_each_pair's_order": {"agree": 15, "disagree": 0}, "mean_difference": 0.135, "mean_absolute_difference_as_percent_of_the_mean_size": 2.7, "mean_absolute_difference_in_changes_between_members_as_percent_of_their_mean_size": 6.2}}}, {"quantity": "the wurtzite phase's thickness coupling kt², in %", "methods_and_checks": [{"for": ["AlN", "Al0.75Sc0.25N", "Al0.67Sc0.33N", "Al0.83Sc0.17N"], "about": "DFT, for one domain at 0 K, from structures that the learned potential PET-MAD proposed. Each functional has its own relaxations. Against measurements, the coupling of stress-free cells in r²SCAN+rVV10 had errors of −4 to +94% (7 values) in AlN and its alloys."}, {"for": ["GaN", "Ga0.75Sc0.25N"], "about": "DFT, for one domain at 0 K, from structures that the learned potential PET-MAD proposed. Each functional has its own relaxations. This quantity wasn't checked against measurements in GaN."}], "members": [{"member": "AlN", "r²SCAN+rVV10": 9.9, "r²SCAN": 9.3, "PBEsol": 11.3, "LDA": 11.8, "HSE06": 10.4}, {"member": "GaN", "r²SCAN+rVV10": 5.5, "r²SCAN": 5.0, "PBEsol": 5.5, "LDA": 5.9, "HSE06": 5.5}, {"member": "Al0.75Sc0.25N", "r²SCAN+rVV10": 20.7, "r²SCAN": 19.4, "PBEsol": 24.1, "LDA": 25.4, "HSE06": 21.4}, {"member": "Al0.67Sc0.33N", "r²SCAN+rVV10": 26.9, "r²SCAN": 25.1, "PBEsol": 31.4, "LDA": 33.1, "HSE06": 27.7}, {"member": "Al0.83Sc0.17N", "r²SCAN+rVV10": 16.4, "r²SCAN": 15.4, "PBEsol": 18.7, "LDA": 19.8, "HSE06": 17.0}, {"member": "Ga0.75Sc0.25N", "r²SCAN+rVV10": 17.0, "r²SCAN": 15.7, "PBEsol": 17.7, "LDA": 18.8, "HSE06": 16.6}], "agreement": {"margin": 0.15, "all methods": {"on_each_member's_sign": {"agree": 6, "disagree": 0}, "on_each_pair's_order": {"agree": 14, "disagree": 1}}, "r²SCAN against r²SCAN+rVV10": {"on_each_member's_sign": {"agree": 6, "disagree": 0}, "on_each_pair's_order": {"agree": 15, "disagree": 0}, "mean_difference": -1.08, "mean_absolute_difference_as_percent_of_the_mean_size": 6.7, "mean_absolute_difference_in_changes_between_members_as_percent_of_their_mean_size": 6.4}, "PBEsol against r²SCAN+rVV10": {"on_each_member's_sign": {"agree": 6, "disagree": 0}, "on_each_pair's_order": {"agree": 14, "disagree": 1}, "mean_difference": 2.05, "mean_absolute_difference_as_percent_of_the_mean_size": 12.8, "mean_absolute_difference_in_changes_between_members_as_percent_of_their_mean_size": 22.5}, "LDA against r²SCAN+rVV10": {"on_each_member's_sign": {"agree": 6, "disagree": 0}, "on_each_pair's_order": {"agree": 14, "disagree": 1}, "mean_difference": 3.07, "mean_absolute_difference_as_percent_of_the_mean_size": 19.1, "mean_absolute_difference_in_changes_between_members_as_percent_of_their_mean_size": 28.0}, "HSE06 against r²SCAN+rVV10": {"on_each_member's_sign": {"agree": 6, "disagree": 0}, "on_each_pair's_order": {"agree": 14, "disagree": 1}, "mean_difference": 0.367, "mean_absolute_difference_as_percent_of_the_mean_size": 3.1, "mean_absolute_difference_in_changes_between_members_as_percent_of_their_mean_size": 5.9}}}, {"quantity": "the wurtzite phase's C33, in GPa", "methods_and_checks": [{"for": ["AlN", "Al0.75Sc0.25N", "Al0.67Sc0.33N", "Al0.83Sc0.17N"], "about": "DFT, for one domain at 0 K, from structures that the learned potential PET-MAD proposed. Each functional has its own relaxations. Against measurements, the stiffness of stress-free cells in r²SCAN+rVV10 had errors of −16 to +14% (19 values) in AlN and its alloys."}, {"for": ["GaN", "Ga0.75Sc0.25N"], "about": "DFT, for one domain at 0 K, from structures that the learned potential PET-MAD proposed. Each functional has its own relaxations. Against measurements, the stiffness of stress-free cells in r²SCAN+rVV10 had errors of −2 to +5% (5 values) in GaN."}], "members": [{"member": "AlN", "r²SCAN+rVV10": 291.0, "r²SCAN": 291.0, "PBEsol": 265.0, "LDA": 278.0, "HSE06": 287.0}, {"member": "GaN", "r²SCAN+rVV10": 283.0, "r²SCAN": 281.0, "PBEsol": 267.0, "LDA": 284.0, "HSE06": 284.0}, {"member": "Al0.75Sc0.25N", "r²SCAN+rVV10": 194.0, "r²SCAN": 195.0, "PBEsol": 172.0, "LDA": 178.0, "HSE06": 191.0}, {"member": "Al0.67Sc0.33N", "r²SCAN+rVV10": 168.0, "r²SCAN": 170.0, "PBEsol": 147.0, "LDA": 151.0, "HSE06": 165.0}, {"member": "Al0.83Sc0.17N", "r²SCAN+rVV10": 224.0, "r²SCAN": 225.0, "PBEsol": 201.0, "LDA": 209.0, "HSE06": 221.0}, {"member": "Ga0.75Sc0.25N", "r²SCAN+rVV10": 188.0, "r²SCAN": 188.0, "PBEsol": 175.0, "LDA": 184.0, "HSE06": 188.0}], "agreement": {"margin": 1.5, "all methods": {"on_each_member's_sign": {"agree": 6, "disagree": 0}, "on_each_pair's_order": {"agree": 13, "disagree": 2}}, "r²SCAN against r²SCAN+rVV10": {"on_each_member's_sign": {"agree": 6, "disagree": 0}, "on_each_pair's_order": {"agree": 15, "disagree": 0}, "mean_difference": 0.333, "mean_absolute_difference_as_percent_of_the_mean_size": 0.4, "mean_absolute_difference_in_changes_between_members_as_percent_of_their_mean_size": 2.6}, "PBEsol against r²SCAN+rVV10": {"on_each_member's_sign": {"agree": 6, "disagree": 0}, "on_each_pair's_order": {"agree": 13, "disagree": 2}, "mean_difference": -20.2, "mean_absolute_difference_as_percent_of_the_mean_size": 9.0, "mean_absolute_difference_in_changes_between_members_as_percent_of_their_mean_size": 9.4}, "LDA against r²SCAN+rVV10": {"on_each_member's_sign": {"agree": 6, "disagree": 0}, "on_each_pair's_order": {"agree": 13, "disagree": 2}, "mean_difference": -10.7, "mean_absolute_difference_as_percent_of_the_mean_size": 4.9, "mean_absolute_difference_in_changes_between_members_as_percent_of_their_mean_size": 13.8}, "HSE06 against r²SCAN+rVV10": {"on_each_member's_sign": {"agree": 6, "disagree": 0}, "on_each_pair's_order": {"agree": 15, "disagree": 0}, "mean_difference": -2.0, "mean_absolute_difference_as_percent_of_the_mean_size": 1.0, "mean_absolute_difference_in_changes_between_members_as_percent_of_their_mean_size": 3.7}}}]}